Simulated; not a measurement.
{"formula": "CaPdCuGe2", "space_group": "I-4m2", "property": "orbital make-up of the electronic states", "method": {"name": "r²SCAN, with Löwdin's projections of the states", "program": "our DFT code", "known_error": "In our tests on 61 crystals, our DFT code and VASP agreed within 0.05 eV on a centre and 1 point on a share nine times in ten, but another choice of orbitals often changes a share by 10 to 60% of itself, and typically moves a centre by 0.1 eV, or by 0.3 for an early metal's d and 0.7 for a metal's p."}, "notes": ["Our DFT code projects the states on free atoms' orbitals, made orthogonal by Löwdin's method, and our own script averages over energy, so counts and shares are approximate.", "A shell's centre is the mean energy of the middle 80% of its filled states, over all its element's atoms, and its marks are the means around their 10% and 90% points. Its count includes its share of the bonds, so a formally empty shell has one too.", "Energies are from the Fermi level, and states are counted down to −12 eV, or −17 for Ge 4s and Ge 4p. A shell may have gaps between its marks, so its centre is a mean and needn't be a level. Weight in a distant band can pull a mark far out, and the centre too.", "Densities of states are of both spins, and are converged to about 5%, except beside narrow peaks and in dips. Those at the Fermi level are averaged over about 0.1 eV, so beside a steep edge they take in its tail.", "The rest of the states lies in shells that aren't named, such as most elements' outer s, or in no orbital, as between the atoms. Most metals' empty p shells aren't projected on, so their neighbours' counts and shares take in part of that weight.", "The empty d shell of Ca is projected on for the shares, and not for the counts.", "The d shell of Ca is wide enough to take in part of the neighbours' states, so its weight at the Fermi level can be too high."], "structure": {"cell": {"a": 4.216, "c": 10.175}, "sites": [["Ca", "2a", 0, 0, 0], ["Pd", "2c", 0, 0.5, 0.25], ["Cu", "2d", 0, 0.5, 0.75], ["Ge", "4e", 0, 0, 0.3772]], "relaxed_in": "r²SCAN", "starting_structure": "a calculated one from the Alexandria database"}, "values": {"filled_shells": {"Pd 4d": {"electrons_per_atom": 9.3, "centre_eV": -3.6, "lower_mark_eV": -5.1, "upper_mark_eV": -1.7}, "Cu 3d": {"electrons_per_atom": 9.7, "centre_eV": -3.26, "lower_mark_eV": -4.2, "upper_mark_eV": -2.3}, "Ge 4s": {"electrons_per_atom": 1.5, "centre_eV": -8.91, "lower_mark_eV": -10.7, "upper_mark_eV": -2.8}, "Ge 4p": {"electrons_per_atom": 3.3, "centre_eV": -3.14, "lower_mark_eV": -6.1, "upper_mark_eV": -0.5}}, "states_at_the_fermi_level_per_eV_per_atom": 0.43, "mean_states_per_eV_per_atom_in_ranges_from_the_fermi_level": {"−1.5 to 0 eV": 0.51, "−0.3 to 0 eV": 0.45, "0 to 0.3 eV": 0.39, "0 to 1.5 eV": 0.29}, "shares_at_the_fermi_level_percent": {"Ge 4p": 46, "Ca 3d": 18, "Pd 4d": 16, "Cu 3d": 8, "Ge 4s": 5, "the rest": 8}, "states_at_the_fermi_level_per_eV_per_atom_of_its_element": {"Ca 3d": 0.37, "Pd 4d": 0.34, "Cu 3d": 0.17, "Ge 4s": 0.048, "Ge 4p": 0.49}}, "ground_state": {"method": "r²SCAN", "program": "our DFT code", "energy_above_hull_meV_per_atom": 13, "magnetic_order": "none"}, "notes_on_the_results": {"notes": ["Within 1.5 eV of the Fermi level the density of states, per eV and atom and averaged over about 0.1 eV, is highest (0.59) at −1.35 eV. It stays above half of that from −1.93 to +0.53 eV, which reaches beyond those 1.5 eV. Within 1.5 eV of the Fermi level it is lowest (0.20) at the upper end of that range."]}, "run_times": {"this_property": ["Our DFT code, r²SCAN single point with density of states, 2 runs (5 atoms, 9×9×9 k-mesh, 17×17×17 k-mesh for the density of states): 58 s each on 4 vCPUs (AMD EPYC).", "Of these, the runs added for the analysis of the shells (methods run: r²SCAN) used 3.9 vCPU-minutes.", "Of these, the runs added for the analysis of the Fermi level (methods run: r²SCAN) used 3.9 vCPU-minutes.", "A calculation may also rest on runs that weren't added for it."]}}